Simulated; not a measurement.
{"formula": "SrAlF5", "space_group": "P2_12_12_1", "property": "orbital make-up of the electronic states", "method": {"name": "r²SCAN, with Löwdin's projections of the states", "program": "our DFT code", "known_error": "In our tests on 61 crystals, our DFT code and VASP agreed within 0.05 eV on a centre and 1 point on a share nine times in ten, but another choice of orbitals often changes a share by 10 to 60% of itself, and typically moves a centre by 0.1 eV, or by 0.3 for an early metal's d and 0.7 for a metal's p."}, "notes": ["Our DFT code projects the states on free atoms' orbitals, made orthogonal by Löwdin's method, and our own script averages over energy, so counts and shares are approximate.", "A shell's centre is the mean energy of the middle 80% of its filled states, over all its element's atoms, and its marks are the means around their 10% and 90% points. Its count includes its share of the bonds, so a formally empty shell has one too.", "What a shell has below the lowest energy that is counted, as in the 2s bands of N, O and F, is left out, so its count can be short.", "Energies are from the valence-band top, and states are counted down to −12 eV. A shell may have gaps between its marks, so its centre is a mean and needn't be a level. Weight in a distant band can pull a mark far out, and the centre too.", "The shares of the highest filled and the lowest empty state are means over any states that are degenerate with them. Those within 0.3 eV can differ, since a flatter band nearby can outweigh that state.", "The empty d shell of Sr is projected on for the shares, and not for the counts.", "The d shell of Sr is wide enough to take in part of the neighbours' states, so its weight in the filled states can be too high.", "The remaining notes are on the crystal's structure and ground state.", "The gap of a halide in r²SCAN is typically 25 to 35% too narrow, by our tests."], "caution": "Some of these results are doubtful; see the notes after them.", "structure": {"cell": {"a": 4.859, "b": 5.343, "c": 13.197}, "sites": [["Sr", "4a", 0.237, 0.1539, 0.3439], ["Al", "4a", 0.1925, 0.147, 0.0884], ["F", "4a", 0.036, 0.8468, 0.4916], ["F", "4a", 0.0565, 0.8799, 0.027], ["F", "4a", 0.0779, 0.6448, 0.3181], ["F", "4a", 0.1099, 0.0419, 0.6724], ["F", "4a", 0.1829, 0.5766, 0.646]], "relaxed_in": "r²SCAN", "starting_structure": "a guess, made by putting other elements into another crystal's structure, and relaxing or resizing it with learned potentials"}, "values": {"filled_shells": {"Al 3p": {"electrons_per_atom": 0.5, "centre_eV": -3.17, "lower_mark_eV": -4.7, "upper_mark_eV": -1.7}, "F 2p": {"electrons_per_atom": 5.7, "centre_eV": -1.71, "lower_mark_eV": -3.7, "upper_mark_eV": -0.4}}, "shares_within_0.3_eV_of_the_valence_band_top_percent": {"F 2p": 99, "the rest": 1}, "shares_within_0.3_eV_of_the_conduction_band_bottom_percent": {"F 2p": 2, "Sr 4d": 2, "Al 3p": 1, "the rest": 95}, "shares_of_the_highest_filled_state_percent": {"F 2p": 99}, "shares_of_the_lowest_empty_state_percent": {"Sr 4d": 1, "F 2p": 1, "the rest": 98}}, "ground_state": {"method": "r²SCAN", "program": "our DFT code", "energy_above_hull_meV_per_atom": 10, "magnetic_order": "none"}, "notes_on_the_results": {"notes": ["The rest of the states lies in shells that aren't named, such as most elements' outer s, or in no orbital, as between the atoms. At the conduction-band bottom it is so large that the named shells are a poor description. Most metals' empty p shells aren't projected on, so their neighbours' counts and shares take in part of that weight.", "The remaining notes are on the crystal's structure and ground state.", "The crystal lies 10 meV per atom above another structure of this formula, a measured one (COD 1545625) in space group P2_1/c."]}, "run_times": {"this_property": ["Our DFT code, r²SCAN single point with density of states, 2 runs (28 atoms, 75 k-points, 660-point k-mesh for the density of states): 76 s to 1.8 min each on 16 vCPUs (AMD EPYC).", "Of these, the runs added for the analysis of the shells (methods run: r²SCAN) used 28 vCPU-minutes.", "Of these, the runs added for the analysis of the band edges (methods run: r²SCAN) used 20 vCPU-minutes.", "A calculation may also rest on runs that weren't added for it."]}}